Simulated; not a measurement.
{"formula": "NaNbN2", "space_group": "R-3m", "property": "surface energy and band edges", "of": {"face": "(1 0 -1 1)", "termination": "half a plane of Na, with N at 0.62 Å beneath it as cut"}, "method": {"name": "r²SCAN on a slab, with HSE06 for the band edges that are marked so", "program": "dft", "known_error": "In our tests on ten faces, ionisation energies were on average 0.4 eV off in HSE06 and 0.8 in r²SCAN, and up to 1.1 and 1.7 too low (MgO), and seven faces' affinities 0.3 and 0.4 eV off on average, and up to 0.9 and 1.2; the surface energy is untested."}, "notes": ["The cut leaves half of one plane on each side, and a face that ends in a whole plane can have very different values.", "The cut breaks 16.8 Na–N (2.50 Å) and 11.2 Nb–N (2.11 Å) bonds per nm², for the two new faces together.", "The slab is bare and stoichiometric. A learned potential (PET-OMat) chose its cut and starting positions, from which r²SCAN relaxed it, with its middle held. A reconstruction may have been missed.", "The remaining notes are on the crystal's structure and ground state.", "A real form can lie above another if it is made at high pressure or temperature. DFT can also misrank two forms, as r²SCAN puts rutile above anatase, and hcp Co above bcc.", "The gap in r²SCAN is typically 20 to 30% too narrow, by our tests."], "caution": "Some of these results are doubtful; see the notes after them.", "values": {"surface_energy_J_per_m2": null, "ionisation_energy_eV": 3.65, "electron_affinity_eV": 2.33, "ionisation_energy_hse06_eV": 4.03, "electron_affinity_hse06_eV": 2.12, "gap_at_face_eV": 1.32, "tensile_surface_stress_averaged_over_directions_N_per_m": -1.2, "outer_atoms_move_out_from_slab_middle_A": {"Na": 0.13}}, "structure": {"cell": {"a": 3.126, "c": 16.883}, "sites": [["Na", "3a", 0, 0, 0], ["Nb", "3b", 0, 0, 0.5], ["N", "6c", 0, 0, 0.2312]], "relaxed_in": "r²SCAN", "starting_structure": "a calculated one from the Materials Project", "slab": {"atoms": 64, "thickness_A": 21.4, "surface_cell": {"a": 5.91, "b": 6.25, "gamma": 74.7}}}, "ground_state": {"method": "r²SCAN", "program": "dft", "energy_above_hull_meV_per_atom": 12, "magnetic_order": "none"}, "notes_on_the_results": {"notes": ["Relaxed in a learned potential, the crystal would itself distort in this face's cell. That may have lowered the surface energy by up to 0.14 J/m², so it isn't given as a value. The slab's free planes may have distorted too, so its other values are less sure.", "The surface stress isn't converged with thickness: a thinner slab gives -0.2 N/m.", "The remaining notes are on the crystal's structure and ground state.", "The crystal lies 12 meV per atom above another structure of this formula, one from our own calculations in space group P2/c."]}, "run_times": {"this_property": ["The learned potential PET-OMat, first guess at the structure, which DFT may not use (4 atoms): 11 s on 4 vCPUs (AMD EPYC).", "The learned potential PET-OMat, screening and relaxations of candidate slabs, 4 runs (at most 128 atoms): from 34 s (1 face) to 2.2 min (12 faces) on 16 vCPUs, summing to 4.5 min.", "r²SCAN relaxation in a fixed cell, 6 runs (cell with vacuum): from 13 s (24 atoms, 18 k-points, 8 steps) to 95 s (80 atoms, 6 k-points, 10 steps) on 16 vCPUs, summing to 4.0 min.", "r²SCAN single point, 8 runs (cell with vacuum): from 6 s (56 atoms, 4 k-points) to 67 s (64 atoms, 16 k-points) on 16 vCPUs, summing to 4.2 min.", "r²SCAN single point, 4 runs: from 8 s (8 atoms, 168 k-points) to 18 s (24 atoms, 18 k-points, cell with vacuum) on 4 vCPUs (Intel Xeon), summing to 54 s.", "r²SCAN single point with band energies, 3 runs (cell with vacuum): from 13 s (32 atoms, 54 k-points, bands at 37 k-points) to 32 s (80 atoms, 12 k-points, bands at 20 k-points) on 16 vCPUs (AMD EPYC), summing to 75 s.", "r²SCAN single point with band energies, 2 runs (4 atoms, bands at 1 k-point): 5 s (196 k-points) and 6 s (432 k-points) on 4 vCPUs (Intel Xeon).", "HSE06 single point with band energies (4 atoms, 432 k-points, bands at 5 k-points): 10 s on 16 vCPUs (AMD EPYC).", "HSE06 single point, 3 runs (cell with vacuum): from 32 s (24 atoms, 18 k-points) to 1.9 min (48 atoms, 6 k-points) on 16 vCPUs (Intel Xeon), summing to 3.6 min.", "Together these used 4.8 vCPU-hours.", "These runs were for 3 cuts of its faces together."]}}